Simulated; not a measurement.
{"formula": "BiF3", "space_group": "Pnma", "property": "lattice thermal conductivity", "of": {"temperature_K": 600}, "method": {"name": "the phonons' Boltzmann equation with three-phonon, four-phonon and isotope scattering, and wave-like tunnelling between branches, on forces from r²SCAN", "program": "The DFT code, phono3py 4.13 and FourPhonon 1.3, with our own scripts for the force constants", "known_error": "In our tests near 300 K, some in PBEsol, crystals that were too anharmonic for this method or had imaginary modes came out at 0.3 to 4 times the measured value."}, "notes": ["Wavevectors q are in the reciprocal axes of the conventional cell.", "The vibrations are calculated without spin–orbit coupling, which can shift them with such heavy atoms.", "The remaining notes are on the crystal's structure and ground state.", "A crystal with this formula and space group has been made, but this one began from another, predicted structure, and needn't have the same arrangement of atoms.", "Without spin–orbit coupling, the gap in r²SCAN of a compound of Pb, Bi or Po can be far wider than the real one, as it is in PbTe and Bi₂Te₃.", "With spin–orbit coupling a gap in r²SCAN is usually too narrow, so it needn't be nearer the real one than the gap without."], "caution": "Some of these results are doubtful; see the notes after them.", "structure": {"cell": {"a": 6.552, "b": 7.051, "c": 4.814}, "sites": [["Bi", "4c", 0.1369, 0.25, 0.0356], ["F", "4c", 0.4634, 0.25, 0.8759], ["F", "8d", 0.164, 0.5594, 0.8593]], "relaxed_in": "r²SCAN", "starting_structure": "a guess, made by putting other elements into a known structure and scaling its cell"}, "values": {"conductivity_W_per_m_K": null}, "ground_state": {"method": "r²SCAN", "program": "dft", "energy_above_hull_meV_per_atom": 0, "magnetic_order": "none"}, "notes_on_the_results": {"notes": ["The conductivity isn't settled, since at 600 K the calculated widths of its phonons are on average 18.3% of their frequencies, counting none as over 100%, and we trust this perturbation theory only up to 8%. The fitted force constants give no imaginary phonon.", "The solution itself came to 1.24 W/(m K), as a mean over directions. That and the figures below may be far off, and count as no values. In our tests, crystals that were too anharmonic mostly came out at 0.4 to 0.9 times their measured conductivities, but CuI at 4 times. The force constants were fitted to the forces in 86 randomly displaced supercells, with Born charges found by perturbation theory with r²SCAN.", "By direction, the solution came to 1.43 W/(m K) along a, 1.29 along b and 1.00 along c.", "The heat capacity is 2.91 MJ/(m³ K). In displacements as large as classical thermal motion's, the cubic forces are 25% of the harmonic ones. The strongest bonds set that figure, which says little of a loosely held atom. Over all the modes, most of which carry little heat, the phonons' widths are on average 18.3% of their frequencies. Four-phonon collisions make 23% of the scattering of those that carry the heat.", "Half of the heat is carried by phonons below 46 cm⁻¹, and nine tenths below 224, in a spectrum that reaches 474. Half is carried by free paths of over 2.0 nm, in modes that hold 1.7% of the heat capacity. Half is carried by phonons that are faster than 2.0 km/s, and half by those that live longer than 1.00 ps. These medians follow whichever modes still carry the heat, so more scattering can raise them.", "By frequency, in steps of 50 cm⁻¹ from zero, the shares of the heat are 53, 24, 7, 5, 4 and 3%, with 5% above 300. By branch, counted from the lowest at each wavevector, the first 6 carry 25, 20, 14, 5, 4 and 3%, and the other 42 together 28%.", "These are the 8 modes with the largest shares of the heat on this mesh of 441 wavevectors, each with its number of equivalent wavevectors, its frequency, speed and lifetime, and their joint share: branch 3 at q = (1/7, 0, 0), ×2, 30 cm⁻¹, 4.0 km/s, 5.4 ps, 2.5%; branch 1 at q = (1/7, 1/7, 1/9), ×8, 20 cm⁻¹, 2.1 km/s, 5.7 ps, 2.2%; branch 2 at q = (1/7, 0, 0), ×2, 21 cm⁻¹, 2.8 km/s, 9.3 ps, 2.1%; branch 3 at q = (0, 0, 1/9), ×2, 22 cm⁻¹, 2.7 km/s, 8.8 ps, 2.0%; branch 1 at q = (1/7, 0, 0), ×2, 15 cm⁻¹, 2.1 km/s, 14 ps, 1.8%; branch 1 at q = (1/7, 0, 1/9), ×4, 14 cm⁻¹, 1.8 km/s, 10 ps, 1.7%; branch 2 at q = (0, 1/7, 0), ×2, 14 cm⁻¹, 2.1 km/s, 14 ps, 1.6%; branch 2 at q = (1/7, 1/7, 0), ×4, 25 cm⁻¹, 2.5 km/s, 5.4 ps, 1.6%. The modes nearest Γ also stand for the longer waves that the mesh misses, so their shares, and those of the lowest frequencies, depend on the mesh. The four-phonon rates are sampled at random, so the lifetime and share of a mode that is scattered mostly that way can be far off.", "It would be 13% higher without four-phonon scattering, the same with one isotope of each element, and the same by relaxation times. Tunnelling between modes gives 56% of it, or 0.69 W/(m K), which is left out of the shares of the heat above. Our own correction for the longest sound waves, which phono3py's mesh samples poorly, gives 5% of the conductivity. In grains of 100 nm, whose walls scatter every phonon, it is 1.20 W/(m K), or 97% as much. That includes 0.69 W/(m K) of tunnelling, which was calculated again with the walls' scattering added to the modes' widths. Of the heat in those grains, tunnelling aside, half is carried below 50 cm⁻¹ and nine tenths below 231, and the lowest three branches carry 57%. With tunnelling, the conductivity within such a grain is 1.38 W/(m K) along a, 1.25 along b and 0.97 along c. Tunnelling isn't calculated again for the mean values without four-phonon scattering and with one isotope of each element, but is held at 0.69 W/(m K).", "By the fitted force constants, the lowest optical mode at Γ is 48 cm⁻¹, moving the atoms mostly along a, with 98% of its kinetic energy on Bi; and the lowest mode of the waves that double the cell, at q = (1/2, 0, 1/2), is 39 cm⁻¹, with 90% of its kinetic energy on Bi. Under 40 cm⁻¹ the fit can be off by tens of cm⁻¹, and can hide a weak instability. A mode can be low because its atoms are heavy, so these shares needn't show which atom is held most loosely.", "At 600 K its phonons are strongly damped. Heat then also shifts their frequencies, which is left out, and can change the value by a third or more.", "A separate calculation of its harmonic spectrum, by frozen waves, found no imaginary mode at its own wavevectors.", "The remaining notes are on the crystal's structure and ground state.", "The crystal's relaxation began in space group Pna2_1 with 16 atoms in the primitive cell, and ended within 0.03 Å of the higher symmetry of space group Pnma."]}, "run_times": {"this_property": ["Drawing of randomly displaced supercells: 2 s on 4 vCPUs (AMD EPYC).", "r²SCAN single point, 28 runs: from 16 s (48 atoms, 4 k-points) to 37 s (64 atoms, 4 k-points) on 4 vCPUs (Intel Xeon), summing to 13 min.", "r²SCAN single point, 62 runs: from 6 s (80 atoms, 4 k-points) to 37 s (80 atoms, 2×2×2 k-mesh) on 16 vCPUs, summing to 16 min.", "r²SCAN DFPT permittivity and Born charges with their ground state (16 atoms, 48 k-points, further k-points of its own for the field's response): 11 s on 16 vCPUs (Intel Xeon).", "phono3py and FourPhonon, phonon Boltzmann transport with three-phonon scattering and randomly sampled four-phonon processes, after a fit of force constants to given forces (16 atoms, 441 three-phonon q-points): 3.9 min on 16 vCPUs (AMD EPYC).", "Together these used 6.2 vCPU-hours."]}}